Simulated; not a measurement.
{"material": "amorphous SiO₂/largely crystalline HfO₂ with an oxide layer of 50% Ca and 50% Sm", "family": "dipole layers between amorphous silica and largely crystalline hafnia", "design": {"dopant": "Sm", "codopant": "Ca", "share": 50}, "added_cations_1e14_per_cm2": {"Ca": 3.63, "Sm": 3.63}, "method": "Learned potentials made this structure. NEP89 quenched the two films, and PET-MAD relaxed them, and then, with every mass set to 25 u, melted the middle of the stack at 5000 K, held it at 3200 K for 4.5 ps, cooled it to 1400 K in 9 ps and then to 100 K, and relaxed it. r²SCAN in our DFT code at 500 eV (PAW, Γ point, dipole correction) then relaxed it for up to 12 steps, towards 0.12 eV/Å. Atoms tagged 0 stayed where the potentials put them, and those tagged 2 moved as one body. The undoped stacks' and crystalline oxides' values were calculated beforehand in our DFT code, with the same PAW files. A threshold shift is the vacuum step of a blank, which is the same stack with a layer of HfO₂, less this stack's. The learned potential is poor for open 4f shells, so it melted Y in place of Sm, and only the DFT relaxation tells the two apart. There Sm is trivalent, with its 4f electrons held in the core, so their levels are left out of the gap.", "check_against_measurements": "This method missed its check: for six elements, differences between mean shifts were 0.32 V off, where 0.25 was allowed and predicting no change gives 0.44. That supports a large change's direction, and not its size. The other quantities are unchecked. No measured shift was compared for Ca. No measured shift was compared for Sm.", "limits": "There is no silicon channel, gate metal or fixed charge, and the layer was put at the interface by hand. The potentials have no explicit long-range electrostatics. PET-MAD's energies favour large dipoles more than r²SCAN's do, so it probably exaggerates differences between layers. The slab's free faces can set its gap. The melt's height is fixed by an assumed volume for each oxide, which the added thickness mostly repeats.", "note": "This is one small glass. Its step scatters from glass to glass by 0.6 to 1.2 V, depending on the layer, so only the mean of many is a prediction. A state's shares are as our DFT code divides it among the atoms, and another division would give other shares.", "caution": "Some of these results are doubtful; see the notes after them.", "zero_of_the_shifts": "The blank only adds HfO₂ to HfO₂, which should shift nothing, yet its vacuum step lies 0.26 ± 0.05 V from that of the stack with no layer, for an unknown cause. So the zero of these shifts is unsure by about that much, and those from the blank were mostly more negative than the measured ones.", "threshold_shift_of_all_cells_V": {"mean": -0.645, "standard_error": 0.078, "cells": 128, "mean_from_the_stack_with_no_layer": -0.38}, "r2SCAN": {"vacuum_step_hafnia_less_silica_eV": -0.694, "slab_gap_eV": 4.4, "highest_filled_state_shares": {"O": 0.95, "Si": 0.0, "Hf": 0.05, "Ca": 0.0, "Sm": 0.0}, "lowest_empty_state_shares": {"O": 0.61, "Si": 0.04, "Hf": 0.1, "Ca": 0.09, "Sm": 0.17}, "threshold_shift_V": -1.201, "largest_force_left_eV_per_angstrom": 0.121, "dopants": {"Ca": {"effective_coordination_number": 4.57, "oxygen_bond_angstrom": 2.32, "share_of_its_oxygens_on_Si": 0.62, "share_of_its_oxygens_on_Hf": 0.38}, "Sm": {"effective_coordination_number": 4.73, "oxygen_bond_angstrom": 2.295, "share_of_its_oxygens_on_Si": 0.5, "share_of_its_oxygens_on_Hf": 0.43}}, "Si_O_Si_bridges": 43, "oxygens_on_one_Si": 10, "O_O_bonds": 0}, "structure_from_the_learned_potentials": {"cell_angstrom": [10.5, 10.5, 29.0], "elements": "O O O O Si Si O Si Si Si Si O O Si O O O O Si O O O Si O O O Si Si O Si Si Si Si O O O O Si O O O Si O Si O O O O Si O O O O O O Si Si O Si O O O O O Si O O O O Si O O Hf O O O O O O O O O O O O O O Hf O Hf O Hf O O Hf O O O O O Hf Hf O Hf O O O O O Hf O Hf Hf Hf O Hf O Hf O Hf O O O O O O Hf Hf Hf O Hf O O O Hf Hf Hf O O O O Hf Hf O Ca Sm O O O Ca Sm Sm O O O O O Sm O Ca O Ca", "tags": "111001101011111101001001001001000101011101111011100000110100111010100101112111121122211222112212121121212222222112221212121211122212112121121112111111111111111111", "positions_angstrom": [[1.441, 3.33, 10.556], [0.833, 6.908, 13.504], [1.08, 4.286, 13.41], [1.158, 9.436, 7.323], [10.282, 9.322, 8.13], [7.729, 4.845, 11.542], [10.185, 9.905, 15.207], [3.871, 9.848, 6.638], [0.329, 2.814, 13.455], [7.702, 5.45, 6.589], [3.523, 0.355, 9.486], [3.501, 8.455, 12.833], [1.12, 5.821, 11.12], [8.718, 9.153, 15.08], [3.667, 0.457, 13.5], [9.255, 2.847, 13.189], [6.388, 6.367, 6.39], [10.091, 1.34, 10.515], [8.786, 3.986, 8.982], [4.925, 8.612, 6.468], [10.226, 4.705, 9.155], [4.45, 1.598, 8.959], [5.206, 7.167, 7.151], [8.127, 10.059, 11.098], [5.641, 7.363, 8.716], [8.546, 9.056, 5.55], [4.243, 7.001, 12.665], [4.771, 2.083, 7.446], [7.656, 3.997, 5.855], [1.149, 4.74, 9.868], [1.164, 9.407, 5.712], [3.706, 4.853, 8.046], [9.131, 0.048, 5.953], [4.798, 4.943, 9.25], [3.899, 6.18, 7.11], [8.207, 3.71, 10.455], [9.299, 10.493, 7.582], [7.643, 2.678, 13.502], [5.81, 9.632, 12.461], [4.528, 6.936, 11.062], [9.624, 7.906, 7.669], [9.751, 10.3, 10.95], [3.136, 5.801, 12.895], [7.273, 10.253, 12.483], [4.016, 10.195, 10.849], [0.422, 7.996, 5.304], [2.05, 0.912, 9.91], [6.77, 5.843, 10.714], [5.448, 6.282, 9.926], [3.931, 3.467, 7.214], [6.352, 2.299, 7.314], [4.395, 0.877, 6.403], [0.125, 0.099, 5.246], [2.744, 9.601, 5.453], [8.054, 9.412, 13.613], [1.11, 1.796, 10.857], [9.46, 7.758, 6.033], [0.018, 9.748, 12.205], [7.792, 2.586, 6.66], [8.871, 6.288, 5.813], [6.989, 4.005, 12.774], [7.158, 1.338, 12.759], [8.772, 5.785, 12.288], [8.246, 1.367, 5.67], [4.203, 9.886, 12.442], [8.867, 2.793, 7.871], [1.194, 1.802, 12.509], [2.251, 5.004, 8.745], [7.91, 5.144, 8.195], [1.55, 5.727, 12.724], [3.472, 9.816, 8.226], [10.263, 9.288, 9.733], [2.048, 2.358, 18.358], [3.289, 7.639, 18.154], [1.567, 9.435, 23.751], [5.778, 5.867, 19.54], [0.697, 7.69, 17.923], [8.394, 4.131, 18.172], [3.282, 5.903, 20.067], [6.81, 5.936, 23.754], [3.296, 9.367, 20.074], [3.248, 0.611, 18.276], [1.882, 7.684, 21.934], [9.625, 9.44, 23.702], [9.621, 5.944, 23.709], [8.584, 2.476, 20.181], [3.232, 4.222, 18.075], [5.662, 0.687, 23.323], [4.412, 4.194, 21.741], [8.254, 5.94, 22.232], [5.831, 9.461, 19.811], [4.692, 7.705, 19.595], [4.412, 0.687, 21.736], [7.138, 4.189, 21.938], [7.265, 6.016, 18.138], [7.136, 0.688, 21.938], [5.96, 7.845, 17.911], [4.368, 5.947, 23.699], [8.553, 5.948, 20.059], [0.79, 4.079, 17.799], [5.666, 4.188, 23.326], [4.685, 0.644, 19.661], [7.136, 7.689, 21.941], [4.598, 4.162, 19.608], [1.885, 0.687, 21.934], [9.664, 0.688, 21.748], [9.624, 2.438, 23.703], [6.811, 9.439, 23.754], [1.882, 4.191, 21.928], [3.0, 9.436, 22.218], [4.369, 9.439, 23.691], [9.977, 0.685, 19.634], [2.057, 9.418, 18.296], [0.419, 0.686, 23.329], [9.663, 4.191, 21.749], [5.662, 7.688, 23.327], [0.568, 9.45, 19.745], [0.42, 4.187, 23.33], [5.802, 3.697, 17.914], [0.417, 7.685, 23.332], [8.482, 7.688, 18.107], [1.566, 5.933, 23.752], [8.524, 9.456, 19.994], [1.567, 2.44, 23.745], [8.542, 0.876, 18.21], [3.26, 2.467, 20.038], [7.203, 2.43, 18.706], [3.002, 5.938, 22.221], [8.252, 9.438, 22.23], [4.369, 2.439, 23.69], [9.887, 4.198, 19.57], [6.81, 2.438, 23.75], [0.73, 0.762, 17.848], [7.774, 9.785, 16.226], [8.254, 2.438, 22.229], [9.855, 7.682, 19.591], [3.001, 2.44, 22.216], [6.027, 0.828, 18.017], [5.797, 2.426, 20.112], [9.664, 7.685, 21.748], [0.534, 5.912, 19.744], [2.0, 5.95, 18.354], [7.249, 9.457, 18.251], [4.411, 7.687, 21.738], [9.969, 7.62, 11.867], [0.736, 7.763, 15.636], [4.19, 4.416, 15.264], [2.935, 2.138, 16.238], [0.584, 2.335, 14.967], [7.468, 6.122, 14.293], [2.132, 4.103, 15.64], [5.17, 2.822, 16.041], [0.562, 2.445, 19.797], [2.213, 9.307, 16.206], [2.113, 6.149, 16.247], [7.31, 2.596, 15.069], [5.397, 6.842, 13.748], [2.042, 0.511, 14.945], [9.038, 7.574, 15.136], [4.614, 6.573, 15.97], [6.712, 5.774, 16.3], [9.365, 1.291, 16.206]]}, "structure_after_r2SCAN": {"cell_angstrom": [10.5, 10.5, 29.0], "elements": "O O O O Si Si O Si Si Si Si O O Si O O O O Si O O O Si O O O Si Si O Si Si Si Si O O O O Si O O O Si O Si O O O O Si O O O O O O Si Si O Si O O O O O Si O O O O Si O O Hf O O O O O O O O O O O O O O Hf O Hf O Hf O O Hf O O O O O Hf Hf O Hf O O O O O Hf O Hf Hf Hf O Hf O Hf O Hf O O O O O O Hf Hf Hf O Hf O O O Hf Hf Hf O O O O Hf Hf O Ca Sm O O O Ca Sm Sm O O O O O Sm O Ca O Ca", "tags": "111001101011111101001001001001000101011101111011100000110100111010100101112111121122211222112212121121212222222112221212121211122212112121121112111111111111111111", "positions_angstrom": [[1.485, 3.278, 10.5], [0.974, 6.813, 13.592], [1.132, 4.223, 13.356], [1.158, 9.436, 7.323], [10.282, 9.322, 8.13], [7.778, 4.824, 11.5], [10.38, 9.8, 15.254], [3.871, 9.848, 6.638], [0.41, 2.747, 13.424], [7.702, 5.45, 6.589], [3.601, 0.312, 9.505], [3.641, 8.395, 12.837], [1.227, 5.774, 11.132], [8.88, 9.151, 15.004], [3.852, 0.404, 13.432], [9.352, 2.751, 13.063], [6.388, 6.367, 6.39], [10.172, 1.292, 10.535], [8.786, 3.986, 8.982], [4.925, 8.612, 6.468], [10.225, 4.687, 9.2], [4.45, 1.598, 8.959], [5.206, 7.167, 7.151], [8.275, 9.939, 11.097], [5.641, 7.363, 8.716], [8.546, 9.056, 5.55], [4.33, 6.911, 12.704], [4.771, 2.083, 7.446], [7.656, 3.997, 5.855], [1.168, 4.716, 9.878], [1.164, 9.407, 5.712], [3.706, 4.853, 8.046], [9.131, 0.048, 5.953], [4.824, 4.932, 9.226], [3.899, 6.18, 7.11], [8.185, 3.657, 10.429], [9.299, 10.493, 7.582], [7.736, 2.599, 13.353], [5.985, 9.517, 12.465], [4.565, 6.839, 11.093], [9.624, 7.906, 7.669], [9.895, 10.231, 10.947], [3.222, 5.704, 12.972], [7.372, 10.299, 12.404], [4.21, 10.117, 10.807], [0.422, 7.996, 5.304], [2.145, 0.825, 9.99], [6.818, 5.829, 10.691], [5.481, 6.258, 9.916], [3.931, 3.467, 7.214], [6.352, 2.299, 7.314], [4.395, 0.877, 6.403], [0.125, 0.099, 5.246], [2.744, 9.601, 5.453], [8.251, 9.824, 13.666], [1.191, 1.753, 10.861], [9.46, 7.758, 6.033], [0.191, 9.73, 12.206], [7.792, 2.586, 6.66], [8.871, 6.288, 5.813], [7.076, 3.986, 12.763], [7.139, 1.398, 12.462], [8.859, 5.721, 12.234], [8.246, 1.367, 5.67], [4.373, 9.802, 12.405], [8.867, 2.793, 7.871], [1.323, 1.763, 12.502], [2.251, 5.004, 8.745], [7.91, 5.144, 8.195], [1.632, 5.672, 12.713], [3.472, 9.816, 8.226], [10.379, 9.284, 9.711], [2.537, 2.191, 18.325], [3.882, 7.442, 18.087], [2.123, 9.254, 23.734], [6.313, 5.673, 19.521], [1.295, 7.504, 18.069], [8.926, 3.948, 18.139], [3.826, 5.727, 20.045], [7.365, 5.756, 23.737], [3.835, 9.209, 20.031], [3.847, 0.461, 18.162], [2.437, 7.504, 21.918], [10.18, 9.259, 23.685], [10.177, 5.763, 23.692], [9.13, 2.292, 20.162], [3.786, 4.021, 18.028], [6.218, 0.506, 23.306], [4.968, 4.014, 21.724], [8.81, 5.76, 22.215], [6.357, 9.308, 19.816], [5.231, 7.525, 19.583], [4.967, 0.507, 21.719], [7.693, 4.008, 21.921], [7.795, 5.862, 18.117], [7.692, 0.508, 21.921], [6.572, 7.657, 17.992], [4.923, 5.766, 23.682], [9.074, 5.802, 20.014], [1.303, 3.952, 17.842], [6.221, 4.008, 23.309], [5.199, 0.483, 19.643], [7.691, 7.508, 21.924], [5.132, 3.978, 19.592], [2.44, 0.506, 21.917], [10.22, 0.508, 21.731], [10.179, 2.258, 23.686], [7.366, 9.258, 23.737], [2.438, 4.01, 21.912], [3.555, 9.256, 22.201], [4.924, 9.259, 23.674], [10.515, 0.509, 19.605], [2.57, 9.276, 18.294], [0.975, 0.506, 23.312], [10.219, 4.01, 21.732], [6.217, 7.507, 23.31], [1.107, 9.28, 19.78], [0.976, 4.007, 23.313], [6.334, 3.506, 17.924], [0.973, 7.505, 23.316], [9.135, 7.504, 17.955], [2.122, 5.753, 23.735], [9.062, 9.254, 19.963], [2.122, 2.26, 23.728], [9.088, 0.707, 18.156], [3.79, 2.27, 19.996], [7.726, 2.263, 18.734], [3.558, 5.758, 22.204], [8.808, 9.258, 22.213], [4.925, 2.259, 23.673], [10.422, 4.02, 19.551], [7.366, 2.258, 23.733], [1.307, 0.527, 17.917], [7.979, 9.628, 16.235], [8.81, 2.258, 22.212], [10.393, 7.5, 19.602], [3.557, 2.259, 22.199], [6.575, 0.668, 18.044], [6.334, 2.256, 20.138], [10.22, 7.505, 21.731], [1.072, 5.714, 19.792], [2.523, 5.754, 18.383], [7.765, 9.303, 18.289], [4.967, 7.506, 21.721], [9.862, 7.692, 12.375], [0.862, 7.585, 15.825], [4.609, 4.234, 15.237], [3.122, 1.984, 16.183], [0.649, 2.263, 14.935], [7.546, 5.927, 14.242], [2.468, 4.013, 15.453], [5.434, 2.519, 16.135], [1.088, 2.274, 19.778], [2.467, 9.101, 16.198], [2.493, 6.019, 16.279], [7.507, 2.364, 14.925], [5.509, 6.744, 13.762], [2.145, 0.331, 14.878], [9.108, 7.584, 14.716], [4.938, 6.408, 16.054], [7.127, 5.634, 16.314], [9.386, 1.26, 16.03]]}, "notes_on_the_results": {"known_limit": "Where our DFT code holds a lanthanide's 4f shell in the core, it uses pslibrary's PAW files with an added f projector. That projector was set by agreement with VASP, so a repeat in VASP isn't wholly independent. "}, "run_times": ["melt and quench of 2 cells with the learned potential PET-MAD, 64 runs (162 atoms): 2,143 to 5,808 s each on 4 vCPUs (AMD EPYC, Intel Xeon).", "r²SCAN relaxation in our DFT code, 128 runs (162 atoms): 126 to 911 s each on 16 vCPUs (AMD EPYC, Intel Xeon).", "HSE06 single point in our DFT code, 4 runs (162 atoms): 661 to 1,191 s each on 16 vCPUs (AMD EPYC, Intel Xeon)."]}